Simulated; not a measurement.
{"material": "amorphous SiO₂/largely crystalline HfO₂ with an oxide layer of 50% Sm and 50% V", "family": "dipole layers between amorphous silica and largely crystalline hafnia", "design": {"dopant": "Sm", "codopant": "V", "share": 50}, "added_cations_1e14_per_cm2": {"Sm": 3.63, "V": 3.63}, "method": "Learned potentials made this structure. NEP89 quenched the two films, and PET-MAD relaxed them, and then, with every mass set to 25 u, melted the middle of the stack at 5000 K, held it at 3200 K for 4.5 ps, cooled it to 1400 K in 9 ps and then to 100 K, and relaxed it. r²SCAN in our DFT code at 500 eV (PAW, Γ point, dipole correction) then relaxed it for up to 12 steps, towards 0.12 eV/Å. Atoms tagged 0 stayed where the potentials put them, and those tagged 2 moved as one body. The undoped stacks' and crystalline oxides' values were calculated beforehand in our DFT code, with the same PAW files. A threshold shift is the vacuum step of a blank, which is the same stack with a layer of HfO₂, less this stack's. The learned potential is poor for open 4f shells, so it melted Y in place of Sm, and only the DFT relaxation tells the two apart. There Sm is trivalent, with its 4f electrons held in the core, so their levels are left out of the gap.", "check_against_measurements": "This method missed its check: for six elements, differences between mean shifts were 0.32 V off, where 0.25 was allowed and predicting no change gives 0.44. That supports a large change's direction, and not its size. The other quantities are unchecked. No measured shift was compared for Sm. No measured shift was compared for V.", "limits": "There is no silicon channel, gate metal or fixed charge, and the layer was put at the interface by hand. The potentials have no explicit long-range electrostatics. PET-MAD's energies favour large dipoles more than r²SCAN's do, so it probably exaggerates differences between layers. The slab's free faces can set its gap. The melt's height is fixed by an assumed volume for each oxide, which the added thickness mostly repeats.", "note": "This is one small glass. Its step scatters from glass to glass by 0.6 to 1.2 V, depending on the layer, so only the mean of many is a prediction. A state's shares are as our DFT code divides it among the atoms, and another division would give other shares.", "caution": "Some of these results are doubtful; see the notes after them.", "zero_of_the_shifts": "The blank only adds HfO₂ to HfO₂, which should shift nothing, yet its vacuum step lies 0.26 ± 0.05 V from that of the stack with no layer, for an unknown cause. So the zero of these shifts is unsure by about that much, and those from the blank were mostly more negative than the measured ones. This layer's mean shift is negative from the blank and positive from the stack with no layer, so the calculation doesn't show which way it moves a threshold.", "threshold_shift_of_all_cells_V": {"mean": -0.241, "standard_error": 0.066, "cells": 127, "mean_from_the_stack_with_no_layer": 0.026}, "r2SCAN": {"vacuum_step_hafnia_less_silica_eV": -1.534, "slab_gap_eV": 2.419, "highest_filled_state_shares": {"O": 0.95, "Si": 0.0, "Hf": 0.05, "Sm": 0.0, "V": 0.0}, "lowest_empty_state_shares": {"O": 0.25, "Si": 0.0, "Hf": 0.02, "Sm": 0.02, "V": 0.7}, "threshold_shift_V": -0.058, "largest_force_left_eV_per_angstrom": 0.462, "dopants": {"Sm": {"effective_coordination_number": 5.86, "oxygen_bond_angstrom": 2.337, "share_of_its_oxygens_on_Si": 0.19, "share_of_its_oxygens_on_Hf": 0.57}, "V": {"effective_coordination_number": 3.84, "oxygen_bond_angstrom": 1.73, "share_of_its_oxygens_on_Si": 0.0, "share_of_its_oxygens_on_Hf": 0.65}}, "Si_O_Si_bridges": 46, "oxygens_on_one_Si": 4, "O_O_bonds": 0}, "structure_from_the_learned_potentials": {"cell_angstrom": [10.5, 10.5, 30.0], "elements": "O O O Si O O Si O O Si Si Si O O Si Si O Si O Si O Si Si Si O O Si O Si O O O Si Si O O Si O O Si O O Si O O O O O O O O O O Si O Si Si O O Si O O O O O O O O Si O O O O O O O Hf Hf Hf Hf Hf Hf O Hf O Hf O O O O Hf O Hf O O O Hf O O Hf O O O O O O Hf Hf O O O O Hf Hf O O O O O O O O O O Hf O O O O O Hf Hf Hf Hf O Hf O Hf O O O O O Hf O O O Sm O O O O Sm O O V Sm V O Sm O O V O O O O V", "tags": "100100001000001110111101111100100010100001000010111100110001100001110101211222212111111212221122221122111111212121212111212221212211222212121221111111111111111111111111", "positions_angstrom": [[2.369, 7.208, 18.01], [1.394, 6.51, 7.606], [8.62, 4.161, 5.348], [0.474, 6.593, 11.213], [8.257, 10.079, 8.888], [5.277, 7.773, 5.82], [3.845, 8.242, 6.388], [9.301, 0.424, 6.787], [4.834, 8.404, 10.254], [4.896, 7.31, 9.099], [1.675, 0.043, 8.974], [8.517, 4.153, 8.476], [9.757, 8.275, 7.52], [2.667, 0.768, 7.937], [8.182, 10.408, 10.51], [6.94, 2.588, 11.354], [5.664, 2.434, 12.387], [6.628, 7.547, 6.674], [4.319, 6.012, 9.874], [3.391, 0.892, 11.179], [4.09, 1.802, 10.042], [7.03, 7.32, 12.967], [4.367, 3.67, 6.391], [5.425, 9.217, 11.484], [9.36, 9.694, 11.358], [9.851, 5.512, 11.701], [8.316, 5.218, 11.316], [0.418, 7.829, 12.257], [2.022, 5.938, 6.223], [6.277, 7.185, 8.241], [6.754, 9.841, 10.904], [3.202, 4.806, 6.257], [3.911, 0.792, 6.926], [8.727, 9.536, 7.438], [6.397, 2.807, 9.82], [3.847, 7.892, 7.992], [9.758, 8.878, 12.73], [3.892, 2.138, 5.968], [4.679, 3.568, 7.98], [0.535, 7.675, 8.326], [0.061, 2.708, 6.517], [7.758, 3.85, 11.972], [7.195, 4.681, 6.019], [7.486, 8.92, 6.606], [1.434, 8.998, 8.57], [0.747, 5.16, 5.506], [8.434, 8.06, 13.26], [3.81, 9.864, 6.146], [0.021, 7.108, 9.741], [8.056, 1.424, 11.125], [6.575, 6.333, 14.168], [3.029, 1.864, 12.429], [7.202, 4.192, 7.557], [10.064, 4.243, 6.168], [7.289, 6.429, 11.634], [3.534, 5.704, 11.297], [5.148, 2.332, 8.909], [7.341, 6.294, 5.958], [0.371, 0.977, 8.773], [4.139, 3.042, 12.648], [2.13, 0.146, 10.512], [2.702, 7.331, 5.634], [9.688, 4.899, 7.619], [8.979, 2.593, 8.593], [5.714, 4.137, 5.541], [1.931, 5.926, 11.083], [3.877, 4.134, 11.501], [8.242, 5.029, 9.741], [9.943, 1.676, 7.641], [5.838, 8.385, 12.793], [5.21, 1.019, 7.922], [4.338, 10.306, 11.891], [10.166, 0.856, 24.652], [10.232, 5.726, 17.111], [10.48, 1.922, 20.122], [1.417, 3.249, 22.636], [3.17, 4.666, 23.117], [1.417, 2.003, 24.224], [8.423, 7.248, 24.227], [1.421, 3.242, 20.57], [6.669, 4.667, 23.116], [8.446, 2.837, 20.605], [6.983, 9.235, 17.958], [6.838, 5.517, 19.2], [3.088, 7.179, 20.615], [3.046, 0.509, 18.925], [8.43, 6.733, 19.316], [8.428, 8.497, 22.644], [0.452, 6.876, 20.186], [1.419, 5.776, 22.836], [10.17, 9.912, 23.13], [1.42, 8.498, 22.643], [1.478, 8.426, 20.582], [10.1, 5.681, 14.472], [10.173, 8.544, 24.606], [3.168, 8.546, 24.6], [8.418, 2.001, 24.222], [3.167, 3.299, 24.592], [6.067, 4.277, 16.016], [2.79, 2.768, 15.913], [10.168, 3.297, 24.597], [4.918, 0.528, 22.833], [10.297, 9.695, 21.006], [6.609, 1.885, 20.758], [6.31, 9.668, 20.746], [5.369, 6.734, 19.554], [6.533, 0.359, 19.183], [8.795, 2.452, 17.271], [4.92, 5.78, 22.829], [7.112, 6.391, 17.34], [6.666, 3.298, 24.588], [5.329, 4.022, 18.835], [3.166, 9.914, 23.126], [4.868, 2.889, 20.52], [3.173, 6.104, 24.645], [1.446, 9.779, 18.962], [8.42, 0.524, 22.837], [9.954, 0.8, 17.147], [6.865, 2.027, 17.448], [3.212, 9.768, 20.958], [3.168, 0.858, 24.648], [10.056, 4.335, 20.961], [1.416, 0.526, 22.839], [4.916, 3.254, 22.633], [6.668, 9.915, 23.125], [6.86, 4.421, 20.95], [6.67, 6.104, 24.644], [2.138, 5.949, 15.361], [8.424, 3.249, 22.636], [8.421, 5.777, 22.833], [10.094, 0.042, 19.231], [4.698, 8.373, 20.532], [4.917, 2.004, 24.218], [4.921, 7.25, 24.223], [10.169, 6.102, 24.649], [10.17, 4.664, 23.121], [8.368, 1.126, 19.284], [1.42, 7.249, 24.228], [2.946, 1.92, 20.388], [6.671, 8.546, 24.597], [3.309, 4.352, 20.937], [4.919, 8.502, 22.641], [6.666, 0.857, 24.646], [10.128, 5.533, 19.145], [8.551, 3.912, 18.812], [10.262, 9.72, 13.997], [1.394, 4.424, 18.985], [4.345, 5.843, 14.638], [4.722, 1.955, 16.04], [2.378, 1.475, 17.372], [4.876, 1.42, 18.955], [9.565, 8.823, 18.26], [8.107, 5.608, 15.529], [3.65, 4.088, 17.024], [8.672, 7.968, 16.107], [5.452, 3.115, 16.998], [3.371, 5.528, 19.011], [3.306, 8.304, 17.152], [8.677, 3.544, 15.781], [0.011, 9.432, 16.054], [4.192, 9.282, 18.52], [2.242, 9.21, 16.209], [8.091, 7.961, 17.703], [3.812, 3.628, 14.139], [4.406, 7.438, 16.26], [0.958, 3.491, 15.673], [3.974, 6.421, 12.657], [0.664, 5.225, 15.644]]}, "structure_after_r2SCAN": {"cell_angstrom": [10.5, 10.5, 30.0], "elements": "O O O Si O O Si O O Si Si Si O O Si Si O Si O Si O Si Si Si O O Si O Si O O O Si Si O O Si O O Si O O Si O O O O O O O O O O Si O Si Si O O Si O O O O O O O O Si O O O O O O O Hf Hf Hf Hf Hf Hf O Hf O Hf O O O O Hf O Hf O O O Hf O O Hf O O O O O O Hf Hf O O O O Hf Hf O O O O O O O O O O Hf O O O O O Hf Hf Hf Hf O Hf O Hf O O O O O Hf O O O Sm O O O O Sm O O V Sm V O Sm O O V O O O O V", "tags": "100100001000001110111101111100100010100001000010111100110001100001110101211222212111111212221122221122111111212121212111212221212211222212121221111111111111111111111111", "positions_angstrom": [[3.412, 7.59, 18.066], [1.394, 6.51, 7.606], [8.62, 4.161, 5.348], [0.606, 6.612, 11.236], [8.257, 10.079, 8.888], [5.277, 7.773, 5.82], [3.845, 8.242, 6.388], [9.301, 0.424, 6.787], [5.047, 8.415, 10.243], [4.896, 7.31, 9.099], [1.675, 0.043, 8.974], [8.517, 4.153, 8.476], [9.757, 8.275, 7.52], [2.667, 0.768, 7.937], [8.287, 10.53, 10.468], [7.04, 2.658, 11.294], [5.812, 2.359, 12.333], [6.628, 7.547, 6.674], [4.327, 6.032, 9.902], [3.433, 0.871, 11.184], [4.121, 1.8, 10.06], [7.372, 7.571, 12.856], [4.367, 3.67, 6.391], [5.563, 9.262, 11.481], [9.568, 9.845, 11.181], [9.899, 5.624, 11.819], [8.389, 5.346, 11.28], [0.656, 7.954, 12.139], [2.022, 5.938, 6.223], [6.277, 7.185, 8.241], [6.877, 10.016, 11.007], [3.202, 4.806, 6.257], [3.911, 0.792, 6.926], [8.727, 9.536, 7.438], [6.429, 2.826, 9.781], [3.847, 7.892, 7.992], [10.092, 9.117, 12.546], [3.892, 2.138, 5.968], [4.679, 3.568, 7.98], [0.535, 7.675, 8.326], [0.061, 2.708, 6.517], [7.724, 4.015, 11.935], [7.195, 4.681, 6.019], [7.486, 8.92, 6.606], [1.434, 8.998, 8.57], [0.747, 5.16, 5.506], [8.769, 8.326, 13.154], [3.81, 9.864, 6.146], [0.111, 7.038, 9.751], [8.22, 1.564, 11.062], [7.216, 6.516, 14.06], [3.148, 1.83, 12.466], [7.202, 4.192, 7.557], [10.064, 4.243, 6.168], [7.506, 6.69, 11.493], [3.664, 5.681, 11.378], [5.148, 2.332, 8.909], [7.341, 6.294, 5.958], [0.371, 0.977, 8.773], [4.308, 2.964, 12.647], [2.155, 0.157, 10.511], [2.702, 7.331, 5.634], [9.688, 4.899, 7.619], [8.979, 2.593, 8.593], [5.714, 4.137, 5.541], [2.042, 5.89, 11.226], [3.982, 4.096, 11.555], [8.349, 5.067, 9.731], [9.943, 1.676, 7.641], [6.055, 8.492, 12.819], [5.21, 1.019, 7.922], [4.374, 10.252, 11.855], [11.724, 1.035, 24.308], [11.355, 6.147, 16.981], [11.948, 2.066, 20.01], [2.975, 3.428, 22.293], [4.727, 4.845, 22.774], [2.974, 2.182, 23.88], [9.98, 7.427, 23.884], [3.019, 3.361, 20.146], [8.227, 4.846, 22.773], [10.048, 2.977, 20.271], [8.445, 9.343, 17.742], [8.344, 5.632, 18.826], [4.608, 7.406, 20.364], [4.628, 0.702, 19.02], [9.829, 6.97, 19.03], [9.986, 8.676, 22.301], [1.713, 7.114, 20.259], [2.976, 5.956, 22.493], [11.727, 10.091, 22.786], [2.978, 8.677, 22.3], [2.96, 8.542, 20.192], [11.411, 5.891, 14.289], [11.73, 8.724, 24.263], [4.726, 8.725, 24.256], [9.976, 2.18, 23.878], [4.724, 3.478, 24.249], [7.19, 4.176, 15.523], [3.81, 2.883, 16.215], [11.725, 3.476, 24.254], [6.475, 0.707, 22.49], [11.862, 9.912, 20.602], [8.212, 2.048, 20.417], [7.833, 9.875, 20.417], [6.93, 6.867, 19.349], [8.107, 0.579, 18.878], [10.319, 2.738, 16.862], [6.478, 5.96, 22.485], [8.465, 6.538, 17.011], [8.224, 3.477, 24.244], [6.837, 4.166, 18.388], [4.724, 10.094, 22.783], [6.478, 3.14, 20.233], [4.731, 6.283, 24.302], [3.025, 10.023, 18.59], [9.978, 0.703, 22.494], [11.485, 1.052, 16.702], [8.293, 2.207, 17.024], [4.724, 9.956, 20.656], [4.726, 1.037, 24.305], [11.602, 4.495, 20.648], [2.974, 0.705, 22.496], [6.473, 3.433, 22.29], [8.225, 10.094, 22.782], [8.289, 4.576, 20.612], [8.228, 6.283, 24.301], [3.183, 6.177, 15.612], [9.982, 3.428, 22.292], [9.978, 5.956, 22.49], [11.706, 0.31, 18.85], [6.264, 8.517, 20.224], [6.474, 2.183, 23.874], [6.479, 7.429, 23.88], [11.726, 6.281, 24.306], [11.727, 4.843, 22.778], [9.936, 1.361, 18.808], [2.978, 7.428, 23.885], [4.63, 2.087, 20.462], [8.229, 8.725, 24.254], [4.861, 4.545, 20.54], [6.477, 8.682, 22.298], [8.223, 1.036, 24.303], [11.607, 5.811, 19.039], [10.073, 4.112, 18.513], [10.751, 10.034, 13.66], [2.828, 4.782, 18.737], [5.173, 5.701, 14.625], [5.668, 1.949, 16.139], [3.49, 2.136, 18.092], [6.397, 1.593, 18.711], [11.031, 9.072, 17.884], [9.192, 5.92, 14.982], [4.899, 4.36, 16.724], [9.958, 8.141, 15.771], [6.799, 3.122, 16.713], [4.856, 5.84, 18.594], [4.459, 8.557, 17.095], [9.868, 3.867, 15.466], [1.254, 9.616, 15.576], [5.613, 9.418, 18.28], [3.589, 9.37, 15.914], [9.563, 8.1, 17.435], [4.246, 3.493, 14.193], [5.433, 7.354, 16.463], [1.934, 3.685, 16.064], [4.281, 6.351, 12.688], [1.706, 5.438, 15.665]]}, "notes_on_the_results": {"known_limit": "Where our DFT code holds a lanthanide's 4f shell in the core, it uses pslibrary's PAW files with an added f projector. That projector was set by agreement with VASP, so a repeat in VASP isn't wholly independent. "}, "run_times": ["melt and quench of 2 cells with the learned potential PET-MAD, 64 runs (168 atoms): 2,203 to 5,305 s each on 4 vCPUs (AMD EPYC, Intel Xeon).", "r²SCAN relaxation in our DFT code, 128 runs (168 atoms): 153 to 782 s each on 16 vCPUs (AMD EPYC, Intel Xeon).", "HSE06 single point in our DFT code, 4 runs (168 atoms): 536 to 917 s each on 16 vCPUs (AMD EPYC)."]}